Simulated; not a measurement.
{"formula": "CdZn3Te4", "space_group": "P-43m", "property": "surface energy and band edges", "of": {"face": "(2 1 0)", "termination": "half a plane of Zn, with Te at 0.67 Å beneath it as cut"}, "method": {"name": "r²SCAN+rVV10 on a slab, with HSE06 for the band edges that are marked so", "program": "dft", "known_error": "In our tests on ten faces, ionisation energies were on average 0.4 eV off in HSE06 and 0.8 in r²SCAN, and up to 1.1 and 1.7 too low (MgO), and seven faces' affinities 0.3 and 0.4 eV off on average, and up to 0.9 and 1.2; the surface energy is untested."}, "notes": ["The band edges are the crystal's own, and leave out the face's states in the gap.", "The cut leaves half of one plane on each side, and a face that ends in a whole plane can have very different values.", "The cut breaks 7.0 Zn–Te (2.65 Å) and 2.3 Cd–Te (2.79 Å) bonds per nm², for the two new faces together.", "The slab is bare and stoichiometric. A learned potential (PET-OMat) chose its cut and starting positions, from which r²SCAN+rVV10 relaxed it, with its middle held. A reconstruction may have been missed.", "The remaining notes are on the crystal's structure and ground state.", "The gap in r²SCAN+rVV10 is typically 20 to 30% too narrow, by our tests.", "With spin–orbit coupling a gap in r²SCAN+rVV10 is usually too narrow, so it needn't be nearer the real one than the gap without."], "caution": "Some of these results are doubtful; see the notes after them.", "structure": {"cell": {"a": 6.192}, "sites": [["Cd", "1a", 0, 0, 0], ["Zn", "3c", 0, 0.5, 0.5], ["Te", "4e", 0.2598, 0.2598, 0.2598]], "relaxed_in": "r²SCAN+rVV10", "starting_structure": "an ordered model of a disordered alloy, made by putting other elements into a structure from the Materials Project or the Crystallography Open Database and relaxing it with the learned potential PET-OMat", "slab": {"atoms": 96, "thickness_A": 16.6, "surface_cell": {"a": 12.38, "b": 13.85, "gamma": 90.0}}}, "values": {"surface_energy_J_per_m2": 0.65, "ionisation_energy_eV": 5.46, "electron_affinity_eV": 3.89, "ionisation_energy_hse06_eV": 5.71, "electron_affinity_hse06_eV": 3.67, "gap_at_face_eV": 1.1, "filled_surface_states_above_valence_top_eV": 0.47, "tensile_surface_stress_averaged_over_directions_N_per_m": 0.1, "outer_atoms_move_out_from_slab_middle_A": {"Zn": {"least": -1.19, "greatest": -1.09}}}, "ground_state": {"method": "r²SCAN+rVV10", "program": "dft", "energy_above_hull_meV_per_atom": 11, "magnetic_order": "none"}, "notes_on_the_results": {"notes": ["Relaxing moves Zn atoms by up to 1.3 Å, so the values are of a face that has rearranged, and may no longer end as it was cut.", "The values leave out spin–orbit coupling, which takes the crystal's gap from 1.57 to 1.30 eV, and can move both band edges.", "Another cut of this face gives 0.65 J/m².", "Another cut of this face, which the learned potential puts about as low or lower, wasn't calculated to the end or failed a check."]}, "run_times": {"this_property": ["The learned potential PET-OMat, first guess at the structure, which DFT may not use (8 atoms): 14 s on 4 vCPUs (Intel Xeon).", "The learned potential PET-OMat, screening and relaxations of candidate slabs, 3 runs (at most 128 atoms): from 34 s (1 face) to 3.0 min (9 faces) on 16 vCPUs, summing to 4.5 min.", "r²SCAN+rVV10 single point, 13 runs: from 15 s (24 atoms, 16 k-points, cell with vacuum) to 7.6 min (48 atoms, 36 k-points, cell with vacuum) on 16 vCPUs, summing to 17 min.", "r²SCAN+rVV10 single point, 7 runs: from 6 s (8 atoms, 4×4×4 k-mesh) to 90 s (8 atoms, 864 k-points) on 4 vCPUs, summing to 4.2 min.", "r²SCAN+rVV10 relaxation in a fixed cell (24 atoms, 6 k-points, cell with vacuum, 4 steps): 2.5 min on 4 vCPUs (Intel Xeon Platinum 8259CL).", "r²SCAN+rVV10 relaxation in a fixed cell, 7 runs (cell with vacuum): from 14 s (24 atoms, 9 k-points, 5 steps) to 3.7 min (96 atoms, 4 k-points, 6 steps) on 16 vCPUs (AMD EPYC), summing to 12 min.", "r²SCAN+rVV10 single point with band energies, 4 runs (cell with vacuum): from 27 s (32 atoms, 16 k-points, bands at 11 k-points) to 12 min (96 atoms, 4 k-points, bands at 12 k-points) on 16 vCPUs, summing to 18 min.", "r²SCAN+rVV10 single point with band energies, 2 runs (8 atoms, bands at 1 k-point): 7 s (32 k-points) and 8 s (54 k-points) on 4 vCPUs (AMD EPYC).", "HSE06 single point with band energies (8 atoms, 54 k-points, bands at 1 k-point): 24 s on 16 vCPUs (AMD EPYC).", "HSE06 single point, 3 runs (cell with vacuum): from 4.9 min (24 atoms, 4 k-points) to 5.5 min (64 atoms, 1 k-point) on 16 vCPUs (AMD EPYC), summing to 15 min.", "HSE06 single point (64 atoms, 1 k-point, cell with vacuum): 10 min on 32 vCPUs (AMD EPYC).", "Together these used 24 vCPU-hours.", "These runs were for 5 cuts of its faces together."]}}